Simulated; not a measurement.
{"property": "formation energy and charge levels of a defect in a 2D semiconductor or insulator", "host": "monolayer MoSSe (Janus 2H)", "formula": "MoSSe", "defect": "Cl on a site of Se", "symbol": "Cl_Se", "series": ["Atoms on a site of Se, in monolayer MoSSe, with what is put in changing", "Monolayers with Cl on the site of an anion, with the host changing"], "method": "Plane-wave PAW DFT in our DFT code, on a free-standing monolayer that repeats only in its plane, with no symmetry and no vibrations. r²SCAN+rVV10 made 66 rough relaxations in a cell of 48 sites at one k-point, from different sites, remade bonds, random moves and net spins, and from the lowest neutral shapes among 120 relaxations in the learned potential PET-MAD and in another. r²SCAN+rVV10 relaxed the lowest few at each charge in the main cell of 108 sites at Γ, and HSE06, which has no dispersion here, relaxed the lowest few of those, and each charge's shape at the next. r²SCAN+rVV10 also tried HSE06's lowest. rev-vdW-DF2 relaxed only r²SCAN+rVV10's lowest, or failing that HSE06's. Each of these three functionals has its own lattice, which is held. Forces were brought under 0.025 eV/Å. The charges from −2 to +2 were tried. The screened hybrid is a single point on HSE06's structure. It is r²SCAN with a share of exact exchange that follows the sheet's calculated screening, from 6% at short range to 100% at long range. Spin–orbit coupling is only in the values that name it, which are single points with any moment along the normal. Each listed charge's lowest state in the main cell was tested by our DFT code's search for lower electronic states. A charged cell is corrected to a lone defect by our own form of the dielectric-slab correction (after Komsa and others, Phys. Rev. X 4, 031044), with r²SCAN+rVV10's static polarisabilities and the far atoms' potentials.", "lab_check_and_known_error": "This kind missed its lab check for levels, sites and ionisation energies, and passed it for the type of doping. The levels were measured by tunnelling in Mo and W dichalcogenides on substrates, while these sheets are free, and are themselves uncertain by 0.1 to 0.35 eV. With spin–orbit shifts added, HSE06's one-electron levels missed 21 measured depths by 0.30 eV on average (14% of the gap, against a mark of 10%), mostly by being shallower, and ordered 87% of clearly different pairs rightly. Its charge transition levels missed 12 by 0.29 eV (15%), the screened hybrid's by 0.27 (14%), and both ordered only 55% rightly. HSE06 had the measured type of doping in 24 of 26 cases, and the site, shape or spin in 10 of 14, some of them measured on thicker crystals, and two hosts' ionisation energies missed by 3% on average. Before doubtful measurements were set aside those were 25 of 29, 10 of 15 and, for three hosts, 6%. No formation energy was checked against a measurement. In r²SCAN+rVV10, and mostly in Mo and W dichalcogenides, a cell about twice as large moved formation energies and levels by 0.02 eV on average (under 1% of the mean energy or gap), though a shallow carrier's can move by 0.2. In that functional VASP repeated 49 formation energies to 0.02 eV on average (0.7% of their mean size), and 99 levels to under 0.01 eV (0.3% of the gap). In 59 cases from across this kind, a search with three times the starts found an HSE06 state that was over 0.1 eV lower (4% of a typical gap) at 10 of 195 charges, by up to 0.85 eV, though at none in a Mo or W dichalcogenide.", "definitions": "A defect counts as named while its guests stay near their sites and no other atom leaves its own by most of a bond. Other defects of the same atoms, such as swaps, weren't searched in full. Charge transition levels are thermodynamic, between the lowest shapes and spins found at each charge, and include the weakly screened energy of charging a sheet in vacuum. Of the band gaps, only the screened hybrid's and G₀W₀'s have that energy too, so a level just beyond another method's edge (a negative depth) can be inside a free sheet's gap. The screened hybrid's depths can be a few tenths of an eV too large, as its gap is mostly wider than G₀W₀'s and lacks spin–orbit coupling. A substrate or a dielectric would narrow the gap, and make donors and acceptors shallower. A carrier spreads over the cell if its mean weight on the outer half of the atoms is over 60% of that on all. A charge that is only such a carrier isn't counted, and a method that doesn't hold a charge has no value for its levels. A defect that is positive at mid-gap acts as a donor, and one that is negative as an acceptor, while a neutral one may still be a deep trap. There two charges are given where a level lies within 0.1 eV, and a neutral defect's spread carrier counts as given up. The screening length is 2π times the in-plane polarisability. One-electron levels are Kohn–Sham eigenvalues above that method's valence band, aligned by the far atoms with no charge correction. They're among the ten bands on either side of the last filled one, less those that spread over the cell. Without spin or spin–orbit coupling each holds two electrons. HSE06's solid reservoirs have r²SCAN+rVV10's cells, which are scaled to its own minimum unless they hold layers, chains or molecules. In a limit that is rich in one of the host's elements, the monolayer sets the other's, and no further compound is considered. A method in which the monolayer is unstable against its elements has no such limits. Heights count from the bent sheet, and nearest atoms are in Å from the defect's middle, with z along the normal. Moments are Hirshfeld's. A small v is a vacancy.", "notes": ["At the charge +2, r²SCAN+rVV10 didn't hold a further hole at the defect.", "At the charge -2 an atom drifted away from the sheet in at least one method, so the levels and the stable charges leave it out."], "host_values": {"vacuum": "Energies count from the mean of the two faces' vacuum levels. In HSE06 that of the S face, at positive z, lies 0.78 eV above the Se face's.", "lattice_constants_Å": {"HSE06": [3.215], "r²SCAN+rVV10": [3.237], "rev-vdW-DF2": [3.236]}, "bonds_in_HSE06_Å": {"Mo–S": [2.4], "Mo–Se": [2.5]}, "band_gap_eV": {"HSE06": 2.1, "screened hybrid": 2.59, "r²SCAN+rVV10": 1.67, "rev-vdW-DF2": 1.61, "r²SCAN+rVV10 with spin–orbit coupling": 1.6, "G₀W₀ from r²SCAN, on HSE06's structure": 2.33}, "valence_band_from_the_vacuum_eV": {"HSE06": -6.07, "screened hybrid": -6.33, "r²SCAN+rVV10": -5.88, "rev-vdW-DF2": -5.86, "r²SCAN+rVV10 with spin–orbit coupling": -5.82}, "static_screening_length_in_r²SCAN+rVV10_Å": 46.3, "formation_energy_eV_per_formula_unit": {"HSE06": -2.58, "r²SCAN+rVV10": -2.38, "rev-vdW-DF2": -2.23}}, "formation_energy_when_neutral_eV": {"from Cl₂ gas and solid Se (P3_121)": {"HSE06": 1.03, "r²SCAN+rVV10": 0.66, "rev-vdW-DF2": 0.74}}, "charge_with_the_Fermi_level_at_mid_gap": {"HSE06": "+1", "screened hybrid": "+1", "r²SCAN+rVV10": "+1", "rev-vdW-DF2": "+1"}, "charges_stable_within_the_gap": {"HSE06": [1, 0], "screened hybrid": [1, 0, -1]}, "charge_transition_levels": [{"transition": "(+1/0)", "from_the_vacuum_eV": {"HSE06": -4.81, "screened hybrid": -4.81, "r²SCAN+rVV10": -4.83, "rev-vdW-DF2": -4.81, "r²SCAN+rVV10 with spin–orbit coupling": -4.83}, "above_the_valence_band_eV": {"HSE06": 1.25, "screened hybrid": 1.52, "r²SCAN+rVV10": 1.05, "rev-vdW-DF2": 1.05, "r²SCAN+rVV10 with spin–orbit coupling": 0.99}, "below_the_conduction_band_eV": {"HSE06": 0.85, "screened hybrid": 1.07, "r²SCAN+rVV10": 0.62, "rev-vdW-DF2": 0.57, "r²SCAN+rVV10 with spin–orbit coupling": 0.61}}, {"transition": "(0/-1)", "from_the_vacuum_eV": {"HSE06": -3.96, "screened hybrid": -3.96, "r²SCAN+rVV10": -3.99, "rev-vdW-DF2": -4.01, "r²SCAN+rVV10 with spin–orbit coupling": -3.99}, "above_the_valence_band_eV": {"HSE06": 2.11, "screened hybrid": 2.37, "r²SCAN+rVV10": 1.89, "rev-vdW-DF2": 1.85, "r²SCAN+rVV10 with spin–orbit coupling": 1.82}, "below_the_conduction_band_eV": {"HSE06": -0.01, "screened hybrid": 0.22, "r²SCAN+rVV10": -0.22, "rev-vdW-DF2": -0.24, "r²SCAN+rVV10 with spin–orbit coupling": -0.23}}], "agreement_of_the_methods": "HSE06, r²SCAN+rVV10 and rev-vdW-DF2 agree on the sign of the formation energy from the elements, and span 0.37 eV, or 36% of the largest. HSE06, screened hybrid, r²SCAN+rVV10 and rev-vdW-DF2 agree on its charge at mid-gap. From the vacuum, the 4 functionals' (+1/0) levels span 0.02 eV, or 1% of HSE06's gap. From the vacuum, the 4 functionals' (0/-1) levels span 0.05 eV, or 2% of HSE06's gap.", "states": [{"charge": 1, "method": "HSE06", "net_spin_μB": 0, "structure": "One Cl lies 0.11 Å inwards from a site of Se, with 3 Mo at 2.44 Å.", "Bader_charges_e": ["Cl -0.54"], "one_electron_levels_in_the_gap_eV": {"HSE06": [], "r²SCAN+rVV10 with spin–orbit coupling": ["1.45 (×4): empty"]}, "charge_correction_eV": 0.74, "nearest_atoms": ["Cl 0.00 0.00 -1.49", "Mo 0.00 -1.86 0.09", "Mo -1.61 0.93 0.09", "Mo 1.61 0.93 0.09", "S 0.00 0.00 1.61", "Se 1.61 -2.78 -1.60", "Se 3.21 0.00 -1.60", "Se -3.21 0.00 -1.60", "Se -1.61 -2.78 -1.60", "Se -1.61 2.78 -1.60", "Se 1.61 2.78 -1.60"]}, {"charge": 0, "method": "HSE06", "net_spin_μB": 1, "structure": "One Cl lies 0.14 Å sideways from a site of Se, with 3 Mo at 2.47 (×2) and 2.78 Å.", "largest_moments_μB": ["Mo 0.75", "Cl 0.09", "Mo 0.09", "Mo 0.09", "Mo -0.05", "Mo -0.05"], "Bader_charges_e": ["Cl -0.58"], "one_electron_levels_in_the_gap_eV": {"HSE06": ["0.86: up, filled, 64% on Mo, 12% on Cl, 12% on S, 12% on Se"], "r²SCAN+rVV10 with spin–orbit coupling": ["1.02: filled"]}, "nearest_atoms": ["Cl 0.00 0.00 -1.65", "Mo 0.12 -1.78 0.05", "Mo -1.48 0.99 0.05", "Mo 1.79 1.03 0.21", "Se -3.11 0.07 -1.61", "Se -1.49 -2.73 -1.61", "S 0.12 0.07 1.59", "Se 1.73 2.83 -1.55", "Se 3.31 0.09 -1.55", "Se 1.74 -2.71 -1.61", "Se -1.48 2.86 -1.61"]}, {"charge": -1, "method": "HSE06", "net_spin_μB": 2, "structure": "One Cl lies 0.25 Å outwards and 0.17 Å sideways from a site of Se, with 3 Mo at 2.51 and 2.85 (×2) Å.", "largest_moments_μB": ["Mo 0.81", "Mo 0.81", "Mo 0.25", "Cl 0.18", "Mo -0.12", "Mo -0.08", "Mo -0.08"], "Bader_charges_e": ["Cl -0.62"], "one_electron_levels_in_the_gap_eV": {"HSE06": ["0.98: up, filled, 66% on Mo, 12% on S, 12% on Se, 10% on Cl", "1.07: up, filled, 62% on Mo, 13% on Cl, 13% on Se, 12% on S", "0.08: down, filled, 67% on Mo, 22% on S, 11% on Se", "0.15: down, filled, 66% on Mo, 23% on S, 10% on Se"], "r²SCAN+rVV10 with spin–orbit coupling": ["0.12: filled", "1.16: filled", "1.23: filled"]}, "charge_correction_eV": 0.75, "nearest_atoms": ["Cl 0.00 0.00 -1.84", "Mo 0.00 -1.68 0.02", "Mo -1.64 1.14 0.18", "Mo 1.64 1.14 0.18", "Se -1.62 -2.62 -1.62", "Se 1.62 -2.62 -1.62", "S 0.00 0.17 1.58", "Se 3.19 0.19 -1.56", "Se -3.19 0.19 -1.56", "Se 1.59 2.94 -1.57", "Se -1.59 2.94 -1.57"], "next_states_found": [{"higher_by_eV": {"HSE06": 0.06}, "net_spin_μB": 0, "structure": "One Cl lies 0.28 Å outwards and 0.19 Å sideways from a site of Se, with 3 Mo at 2.51 and 2.87 (×2) Å. Its moments are opposed (a broken-symmetry state), so this isn't a true gap between multiplets."}, {"higher_by_eV": {"HSE06": 0.19}, "net_spin_μB": 0, "structure": "One Cl lies 0.27 Å outwards and 0.30 Å sideways from a site of Se, with 2 Mo at 2.51 Å. From it, that site's other neighbours are 1 Mo at 3.11 Å."}]}], "run_times": ["r²SCAN+rVV10 single point in our DFT code (48 atoms): 18 s on 4 vCPUs (AMD EPYC).", "r²SCAN+rVV10 rough relaxations of the search, up to eight in turn, in our DFT code, 19 runs (48 atoms): 30 to 8,793 s each on 4 vCPUs (AMD EPYC, Intel Xeon).", "relaxations with a learned potential, and not DFT (48 atoms): 5 s on one shared H100.", "relaxations with the learned potential PET-MAD, and not DFT (48 atoms): 96 s on 16 vCPUs (AMD EPYC).", "r²SCAN+rVV10 single point in our DFT code, 5 runs (108 atoms): 32 to 128 s each on 16 vCPUs (AMD EPYC, Intel Xeon).", "r²SCAN+rVV10 relaxation in our DFT code, 8 runs (108 atoms): 43 to 5,255 s each on 16 vCPUs (AMD EPYC, Intel Xeon).", "HSE06 single point in our DFT code (108 atoms): 18 s on one H200.", "HSE06 relaxation in our DFT code, 9 runs (108 atoms): 10 to 41 s each on one H200.", "HSE06 relaxation in our DFT code (108 atoms): 24 s on one H100.", "HSE06 search for a lower electronic state in our DFT code, 2 runs (108 atoms): 33 to 38 s each on one H200.", "r²SCAN+rVV10 search for a lower electronic state in our DFT code, 4 runs (108 atoms): 172 to 1,465 s each on 16 vCPUs (AMD EPYC, Intel Xeon).", "screened hybrid single point in our DFT code (108 atoms): 24 s on one H200.", "screened hybrid single point with a search for a lower electronic state in our DFT code, 3 runs (108 atoms): 32 to 80 s each on one H200.", "rev-vdW-DF2 single point in our DFT code (108 atoms): 30 s on 16 vCPUs (AMD EPYC).", "rev-vdW-DF2 relaxation with a search for a lower electronic state in our DFT code, 3 runs (108 atoms): 42 to 235 s each on 16 vCPUs (AMD EPYC, Intel Xeon).", "r²SCAN+rVV10 spin–orbit single point in our DFT code (108 atoms): 14 s on one H200.", "r²SCAN+rVV10 spin–orbit single point with a search for a lower electronic state in our DFT code, 3 runs (108 atoms): 16 to 38 s each on one H200.", "HSE06 search for a lower electronic state in our DFT code (108 atoms): 35 s on one H100."]}